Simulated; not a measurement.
{"formula": "CeB4O6(OH)2Cl", "space_group": "Cc", "property": "phonon spectrum", "method": {"name": "harmonic phonons by finite displacements in r²SCAN+U", "program": "The DFT code for the forces and phonopy 4.13 for the interpolation, with our own scripts for the force constants and sums", "known_error": "In our tests of r²SCAN on magnetic insulators, mostly with a U, the highest optical frequency at Γ, without any longitudinal shift, was typically 1% from the measured one and at worst 35% (17 crystals), and the entropy, which lacks the spins' part, up to 22% too low (4)."}, "notes": ["The force constants are from frozen waves at 6 distinct wavevectors, on a superlattice that is at least 12 Å across.", "The LO–TO splitting is from Born charges and ε∞ found by perturbation theory with PBEsol+U, on the crystal as relaxed in PBEsol+U, with a U of 4 eV on Ce, so the longitudinal modes and the highest frequency are less sure than the rest.", "The optical frequencies at Γ are without the shift of the longitudinal modes.", "The sums over the modes are given whether or not the crystal survives to each temperature, and leave out anharmonicity, thermal expansion and the spins' part.", "An instability between the calculated wavevectors could be missed, as could a weak one to a uniform strain.", "The Debye temperature is that of a Debye spectrum with the same mean frequency, and can lie far from the usual one, which rests on the sound waves.", "The dispersion's lines are in the reciprocal axes of the conventional cell, and run from Γ up to the wave that doubles the primitive cell. A point with * is interpolated, which is least sure for the lowest branches, and can make a real mode imaginary. At ζ = 0 the longitudinal modes have their shift for that direction. Only the lowest and the highest modes are listed, and … stands for the rest.", "Wavevectors q are in the reciprocal axes of the conventional cell. After ≡ comes the shortest equivalent one.", "The remaining notes are on the crystal's structure and ground state.", "In our tests on UO₂, CeO₂ and CeF₃, the gap in r²SCAN+U was about 1 to 3 eV too narrow (against the measured gaps in Chen and Kaltsoyannis, J. Phys. Chem. C 126, 11426, 2022; Lukens et al., Chemical Science, 2023; and Itoh et al., Journal of Luminescence, 2009).", "r²SCAN+U can choose the wrong magnetic order, or give one to a crystal that really has none."], "caution": "The crystal's structure or ground state is in some doubt; see the notes after the results.", "structure": {"cell": {"a": 6.514, "b": 11.227, "c": 9.753, "beta": 105.06}, "sites": [["Ce", "4a", 0, 0.2058, 0], ["H", "4a", 0.0647, -0.008, 0.1945], ["H", "4a", 0.198, 0.2072, 0.657], ["B", "4a", 0.1538, 0.0955, 0.3708], ["B", "4a", 0.3134, 0.4459, 0.9194], ["B", "4a", 0.3996, 0.2435, 0.8476], ["B", "4a", 0.4702, 0.0333, 0.9374], ["O", "4a", 0.0162, 0.0161, 0.4306], ["O", "4a", 0.1102, 0.0736, 0.2161], ["O", "4a", 0.1159, 0.2179, 0.3995], ["O", "4a", 0.1872, 0.4631, 0.4506], ["O", "4a", 0.2457, 0.3346, 0.8773], ["O", "4a", 0.3487, 0.2233, 0.6936], ["O", "4a", 0.3534, 0.1352, 0.9205], ["O", "4a", 0.3786, 0.0748, 0.442], ["Cl", "4a", 0.3639, 0.3243, 0.193]], "relaxed_in": "r²SCAN+U (U = 1 eV on Ce)", "starting_structure": "a measured one from the Crystallography Open Database"}, "values": {"has_imaginary_modes": false, "highest_frequency_cm-1": 3654, "optical_frequencies_at_gamma_cm-1": [73, 78, 104, 112, 115, 122, 135, 144, 149, 149, 154, 155, 161, 162, 165, 179, 187, 192, 192, 210, 215, 239, 242, 261, 273, 298, 313, 360, 362, 375, 376, 399, 404, 425, 429, 440, 440, 481, 492, 510, 512, 543, 550, 581, 586, 606, 606, 616, 616, 638, 640, 657, 667, 668, 674, 725, 734, 755, 760, 806, 812, 861, 865, 884, 888, 923, 927, 950, 958, 977, 1004, 1004, 1035, 1046, 1089, 1093, 1113, 1151, 1158, 1229, 1249, 1299, 1300, 1359, 1361, 1388, 1393, 1422, 1427, 3625, 3625, 3645, 3646], "highest_longitudinal_frequency_at_gamma_cm-1": 3654, "frequencies_at_zone_boundary_cm-1": {"q = (0, 0, 1/2)": [45, 45, 49, 49, 96, 96, 111, 111, 126, 126, 139, 139, 156, 156, 159, 159, 173, 173, 183, 183, 197, 197, 216, 216, 248, 248, 268, 268, 306, 306, 362, 362, 375, 375, 403, 403, 427, 427, 439, 439, 487, 487, 509, 509, 549, 549, 584, 584, 609, 609, 612, 612, 640, 640, 664, 664, 672, 672, 731, 731, 758, 758, 810, 810, 866, 866, 887, 887, 925, 925, 954, 954, 999, 999, 1039, 1039, 1090, 1090, 1099, 1099, 1156, 1156, 1243, 1243, 1299, 1299, 1361, 1361, 1390, 1390, 1425, 1425, 3625, 3625, 3645, 3645], "q = (1, 0, 0) ≡ (0, 1, 0)": [68, 81, 96, 97, 104, 110, 113, 126, 133, 137, 147, 155, 159, 160, 169, 173, 173, 177, 188, 198, 207, 211, 223, 243, 245, 259, 272, 286, 288, 294, 354, 359, 370, 376, 384, 395, 417, 421, 448, 451, 470, 474, 506, 516, 524, 540, 554, 554, 609, 610, 614, 621, 647, 658, 665, 674, 688, 693, 718, 722, 752, 757, 779, 780, 849, 852, 888, 902, 929, 932, 971, 982, 989, 1021, 1021, 1056, 1067, 1073, 1100, 1105, 1164, 1190, 1208, 1239, 1302, 1306, 1360, 1363, 1390, 1393, 1451, 1500, 3627, 3628, 3647, 3652], "q = (1/2, 1/2, 0)": [73, 92, 95, 99, 103, 107, 111, 122, 135, 140, 148, 152, 154, 162, 166, 175, 180, 185, 193, 198, 211, 219, 236, 246, 259, 264, 275, 283, 299, 306, 341, 345, 360, 369, 382, 392, 416, 418, 429, 435, 466, 474, 519, 521, 538, 543, 550, 560, 591, 601, 619, 630, 650, 655, 662, 663, 680, 692, 722, 730, 750, 766, 776, 808, 848, 873, 883, 885, 906, 923, 950, 982, 1010, 1029, 1032, 1044, 1070, 1072, 1105, 1125, 1158, 1168, 1227, 1235, 1325, 1342, 1346, 1350, 1384, 1406, 1450, 1464, 3626, 3631, 3646, 3653], "q = (1/2, 1/2, 1/2)": [77, 88, 93, 99, 104, 107, 115, 128, 133, 141, 143, 144, 150, 165, 166, 178, 184, 187, 192, 199, 212, 216, 237, 245, 260, 265, 275, 282, 301, 304, 342, 345, 360, 369, 381, 392, 416, 418, 429, 435, 466, 474, 518, 522, 540, 541, 550, 559, 591, 602, 621, 630, 651, 654, 659, 665, 679, 692, 724, 729, 749, 766, 776, 808, 848, 873, 883, 885, 912, 920, 951, 985, 995, 1023, 1030, 1065, 1067, 1075, 1110, 1124, 1155, 1171, 1211, 1246, 1325, 1341, 1346, 1350, 1383, 1406, 1450, 1465, 3626, 3631, 3646, 3653], "q = (1, 0, 1/2) ≡ (0, 1, 1/2)": [89, 89, 94, 94, 97, 97, 117, 117, 141, 141, 148, 148, 160, 160, 173, 173, 178, 178, 192, 192, 210, 210, 234, 234, 251, 251, 278, 278, 291, 291, 357, 357, 373, 373, 389, 389, 419, 419, 449, 449, 472, 472, 514, 514, 531, 531, 553, 553, 611, 611, 616, 616, 652, 652, 668, 668, 691, 691, 720, 720, 755, 755, 779, 779, 850, 850, 895, 895, 930, 930, 977, 977, 1011, 1011, 1035, 1035, 1068, 1068, 1101, 1101, 1181, 1181, 1225, 1225, 1304, 1304, 1362, 1362, 1392, 1392, 1472, 1472, 3628, 3628, 3649, 3649]}, "dispersion_cm-1": {"(ζ, 0, 0)": {"ζ = 0": [0, 0, 0, 73, 78, 104, 112, 115, 127, 144, 149, 149, 150, 155, 158, 162, 165, "…", 1447, 3625, 3629, 3646, 3654], "ζ = 1/2*": [69, 84, 99, 103, 105, 110, 111, 119, 134, 138, 149, 153, 155, 160, 172, "…", 1461, 3628, 3629, 3649, 3650], "ζ = 1": [68, 81, 95, 97, 103, 110, 113, 126, 133, 137, 147, 155, 159, 160, 169, "…", 1500, 3627, 3628, 3647, 3652]}, "(0, ζ, 0)": {"ζ = 0": [0, 0, 0, 73, 78, 104, 112, 118, 122, 135, 146, 149, 154, 154, 157, 161, 162, "…", 1481, 3625, 3629, 3645, 3653], "ζ = 1/2*": [42, 60, 90, 94, 102, 111, 113, 122, 131, 136, 141, 147, 156, 160, 162, "…", 1492, 3626, 3629, 3646, 3653], "ζ = 1": [68, 81, 95, 97, 103, 110, 113, 126, 133, 137, 147, 155, 159, 160, 169, "…", 1500, 3627, 3628, 3647, 3652]}, "(0, 0, ζ)": {"ζ = 0": [0, 0, 0, 73, 78, 104, 112, 115, 122, 136, 144, 149, 153, 155, 161, 162, 165, "…", 1427, 3625, 3625, 3645, 3646], "ζ = 1/4*": [24, 25, 52, 65, 68, 106, 114, 116, 127, 133, 134, 146, 155, 156, 160, "…", 1426, 3625, 3625, 3645, 3646], "ζ = 1/2": [45, 45, 49, 49, 96, 96, 111, 111, 126, 126, 139, 139, 156, 156, 159, 159, 173, 173, 183, 183, 197, 197, 216, 216, 248, 248, 268, 268, 306, 306, "…", 1361, 1361, 1390, 1390, 1425, 1425, 3625, 3625, 3645, 3645]}}, "density_of_states": {"bin_width_cm-1": 200, "percent_of_modes": [21, 16, 14, 15, 10, 10, 8, 3, 0, 0, 0, 0, 0, 0, 0, 0, 0, 0, 4]}, "mean_frequency_cm-1": 734, "mean_frequency_by_element_cm-1": {"Ce": 126, "H": 1673, "B": 894, "O": 567, "Cl": 167}, "debye_temperature_of_the_mean_frequency_K": 1409, "widest_gap_cm-1": 2125, "branch_groups": [{"branches": 30, "range_cm-1": [0, 319], "kinetic_energy_percent": {"O": 50, "Ce": 20, "Cl": 20}}, {"branches": 10, "range_cm-1": [341, 451], "kinetic_energy_percent": {"O": 75, "H": 13, "B": 11}}, {"branches": 2, "range_cm-1": [464, 496], "kinetic_energy_percent": {"O": 74, "H": 15, "B": 12}}, {"branches": 16, "range_cm-1": [506, 707], "kinetic_energy_percent": {"O": 58, "B": 27, "H": 16}}, {"branches": 12, "range_cm-1": [718, 937], "kinetic_energy_percent": {"O": 59, "B": 38}}, {"branches": 10, "range_cm-1": [949, 1129], "kinetic_energy_percent": {"O": 45, "B": 45, "H": 10}}, {"branches": 2, "range_cm-1": [1151, 1190], "kinetic_energy_percent": {"H": 62, "B": 24, "O": 14}}, {"branches": 2, "range_cm-1": [1206, 1254], "kinetic_energy_percent": {"B": 45, "H": 43, "O": 12}}, {"branches": 4, "range_cm-1": [1299, 1364], "kinetic_energy_percent": {"B": 68, "O": 30}}, {"branches": 4, "range_cm-1": [1379, 1500], "kinetic_energy_percent": {"B": 71, "O": 28}}, {"branches": 2, "range_cm-1": [3625, 3631], "kinetic_energy_percent": {"H": 94}}, {"branches": 2, "range_cm-1": [3645, 3654], "kinetic_energy_percent": {"H": 94}}], "zero_point_energy_meV_per_atom": 136.6, "vibrational_free_energy_meV_per_atom": {"50 K": 136, "100 K": 135, "200 K": 130, "298 K": 119, "600 K": 60, "1000 K": -65}, "vibrational_entropy_J_per_K_mol_atoms": {"50 K": 0.8, "100 K": 3.2, "200 K": 8.2, "298 K": 12.9, "600 K": 24.4, "1000 K": 35.1}, "isochoric_heat_capacity_J_per_K_mol_atoms": {"50 K": 1.9, "100 K": 5.1, "200 K": 9.8, "298 K": 13.4, "600 K": 19.4, "1000 K": 22.1}, "isochoric_specific_heat_at_298_K_J_per_g_K": 0.613, "mean_on_site_force_constant_N_per_m": {"Ce": 168, "H": 276, "B": 602, "O": 456, "Cl": 67}, "rms_displacement_along_one_axis_at_298_K_Å": {"Ce": 0.074, "H": 0.176, "B": 0.075, "O": 0.088, "Cl": 0.108}, "rms_displacement_along_one_axis_at_0_K_Å": {"Ce": 0.034, "H": 0.145, "B": 0.052, "O": 0.056, "Cl": 0.057}, "rms_displacement_by_axis_at_298_K_Å": {"Ce": {"a": 0.076, "b": 0.069, "c": 0.075}, "H": {"a": 0.205, "b": 0.17, "c": 0.16}, "B": {"a": 0.067, "b": 0.066, "c": 0.089}, "O": {"a": 0.08, "b": 0.077, "c": 0.103}, "Cl": {"a": 0.112, "b": 0.122, "c": 0.093}}}, "ground_state": {"method": "r²SCAN+U", "program": "dft", "energy_above_hull_meV_per_atom": 0, "magnetic_order": "ferromagnetic", "kind_of_order_is_decided_in_this_method": false}, "notes_on_the_results": {"notes": ["The zone's boundary is listed only where a wave doubles the cell. The softest mode there has 40% of its kinetic energy on Ce, 39% on O and 13% on B.", "The forces are those of its calculated ferromagnetic order at 0 K.", "The remaining notes are on the crystal's structure and ground state.", "The magnetic order is undecided, since the lowest states are too close to rank with confidence."]}, "run_times": {"this_property": ["r²SCAN+U single point, 433 runs (spin-polarised): from 2.6 min (32 atoms, 96 k-points) to 26 min (64 atoms, 48 k-points) on 16 vCPUs, summing to 75 h.", "PBEsol+U single point, 2 runs (32 atoms, 24 k-points, spin-polarised): 44 s to 5.5 min each on 4 vCPUs (AMD EPYC).", "PBEsol+U single point (32 atoms, 135 k-points, spin-polarised): 75 s on 16 vCPUs (AMD EPYC).", "PBEsol+U search for the lowest filling of the orbitals (32 atoms, 12 k-points, spin-polarised, light settings): 2.0 min on 4 vCPUs (AMD EPYC).", "PBEsol+U relaxation (32 atoms, 24 k-points, spin-polarised, 9 steps): 1.9 min on 16 vCPUs (AMD EPYC).", "PBEsol+U single point with band energies, 2 runs (32 atoms, 135 k-points, spin-polarised): 57 s (bands at 30 k-points) and 77 s (bands at 87 k-points) on 16 vCPUs (AMD EPYC).", "PBEsol+U DFPT permittivity and Born charges with their ground state (32 atoms, 24 k-points, 64-point k-mesh for the field's response in a reduced basis, spin-polarised): 5.0 min on 16 vCPUs (AMD EPYC).", "phonopy, phonon spectrum and thermal properties from given force constants (32 atoms): 12 s on 4 vCPUs (AMD EPYC).", "phonopy, phonon density of states from given force constants (32 atoms): 5 s on 4 vCPUs (AMD EPYC).", "phonopy, phonon dispersion from given force constants (32 atoms): 2 s on 4 vCPUs (AMD EPYC).", "Together these used 1200 vCPU-hours."]}}